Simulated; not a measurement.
{"formula": "Ti6Ir5Ge", "space_group": "C2/m", "property": "orbital make-up of the electronic states", "method": {"name": "r²SCAN, with Löwdin's projections of the states", "program": "our DFT code", "known_error": "In our tests on 61 crystals, our DFT code and VASP agreed within 0.05 eV on a centre and 1 point on a share nine times in ten, but another choice of orbitals often changes a share by 10 to 60% of itself, and typically moves a centre by 0.1 eV, or by 0.3 for an early metal's d and 0.7 for a metal's p."}, "notes": ["Our DFT code projects the states on free atoms' orbitals, made orthogonal by Löwdin's method, and our own script averages over energy, so counts and shares are approximate.", "A shell's centre is the mean energy of the middle 80% of its filled states, over all its element's atoms, and its marks are the means around their 10% and 90% points. Its count includes its share of the bonds, so a formally empty shell has one too.", "Energies are from the Fermi level, and states are counted down to −12 eV, or −17 for Ti 3d, Ge 4s and Ge 4p. A shell may have gaps between its marks, so its centre is a mean and needn't be a level. Weight in a distant band can pull a mark far out, and the centre too.", "Densities of states are of both spins, and are converged to about 5%, except beside narrow peaks and in dips. Those at the Fermi level are averaged over about 0.1 eV, so beside a steep edge they take in its tail.", "The rest of the states lies in shells that aren't named, such as most elements' outer s, or in no orbital, as between the atoms. Most metals' empty p shells aren't projected on, so their neighbours' counts and shares take in part of that weight.", "These states are calculated without spin–orbit coupling, which would split Ir 5d.", "The remaining notes are on the crystal's structure and ground state.", "r²SCAN can give a metal moments that are too large, or that the real one lacks, and can choose the wrong order."], "values": {"filled_shells": {"Ti 3d": {"electrons_per_atom": 2.9, "centre_eV": -2.59, "lower_mark_eV": -5.3, "upper_mark_eV": -0.4}, "Ir 5d": {"electrons_per_atom": 8.0, "centre_eV": -3.53, "lower_mark_eV": -5.3, "upper_mark_eV": -1.7}, "Ge 4s": {"electrons_per_atom": 1.4, "centre_eV": -9.74, "lower_mark_eV": -10.6, "upper_mark_eV": -4.4}, "Ge 4p": {"electrons_per_atom": 3.2, "centre_eV": -3.96, "lower_mark_eV": -6.3, "upper_mark_eV": -1.3}}, "states_at_the_fermi_level_per_eV_per_atom": 0.45, "mean_states_per_eV_per_atom_in_ranges_from_the_fermi_level": {"−1.5 to 0 eV": 0.59, "−0.3 to 0 eV": 0.52, "0 to 0.3 eV": 0.54, "0 to 1.5 eV": 1.08}, "shares_at_the_fermi_level_percent": {"Ti 3d": 63, "Ir 5d": 21, "Ge 4p": 2, "the rest": 14}, "states_at_the_fermi_level_per_eV_per_atom_of_its_element": {"Ti 3d": 0.57, "Ir 5d": 0.23, "Ge 4s": 0.014, "Ge 4p": 0.12}}, "structure": {"cell": {"a": 13.607, "b": 5.862, "c": 4.543, "beta": 98.12}, "sites": [["Ti", "4g", 0, 0.2509, 0], ["Ti", "8j", 0.1629, 0.2483, 0.7055], ["Ir", "2c", 0, 0, 0.5], ["Ir", "4i", 0.1733, 0, 0.2091], ["Ir", "4i", 0.3246, 0, 0.7778], ["Ge", "2d", 0, 0.5, 0.5]], "relaxed_in": "r²SCAN", "starting_structure": "a calculated one from the Alexandria database"}, "ground_state": {"method": "r²SCAN", "program": "our DFT code", "energy_above_hull_meV_per_atom": 50, "magnetic_order": "antiferromagnetic"}, "notes_on_the_results": {"notes": ["Within 1.5 eV of the Fermi level the density of states, per eV and atom and averaged over about 0.1 eV, is highest (1.71) at +1.35 eV. Within 1.5 eV of the Fermi level it is lowest (0.44) at −1.30 eV."]}, "run_times": {"this_property": ["Our DFT code, r²SCAN single point with density of states (24 atoms, 160 k-points, 810-point k-mesh for the density of states, spin-polarised): 5.0 min on 16 vCPUs (AMD EPYC)."]}}